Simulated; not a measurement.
{"formula": "AuSbS2", "space_group": "C2/c", "property": "refractive index and optical absorption", "method": {"name": "r²SCAN+rVV10 by independent particles, moved to HSE06's gap, without excitons, local fields, phonons or spin–orbit coupling", "program": "dft", "known_error": "In our tests on 54 crystals with direct gaps over 1.2 eV, it missed the refractive index measured below the gap by 3% on average, while Abbe numbers were about a quarter too high, and absorption near the edge was often only half the measured."}, "notes": ["If p, d or f levels of Au and Sb form a band edge, spin–orbit coupling mixes them, which can brighten a weak or forbidden transition, though not one that parity forbids, and can shrink the spread between polarisations.", "The onsets share the error of HSE06's gap. In our tests on 150 semiconductors to which it gave 1 to 4 eV, HSE06 missed the measured gap by 0.3 eV on average, and was up to about 1 eV too narrow in ionic ones.", "Coordinates of k are in the reciprocal axes of the conventional cell.", "The remaining notes are on the crystal's structure and ground state.", "The gap in r²SCAN+rVV10 is typically 20 to 30% too narrow, by our tests."], "caution": "Some of these results are doubtful; see the notes after them.", "structure": {"cell": {"a": 14.367, "b": 4.548, "c": 12.258, "beta": 89.97}, "sites": [["Au", "4a", 0, 0, 0], ["Au", "4e", 0, 0.3576, 0.25], ["Sb", "8f", 0.2215, 0.0035, 0.8714], ["S", "8f", 0.0882, 0.3451, 0.4076], ["S", "8f", 0.1641, 0.1248, 0.689]], "relaxed_in": "r²SCAN+rVV10", "starting_structure": "a guess, made by putting other elements into another crystal's structure, and relaxing or resizing it with learned potentials"}, "values": {"refractive_index_at_long_wavelengths": 2.85, "electronic_permittivity": 8.13, "refractive_index_at_589_nm": 3.19, "refractive_index_at_589_nm_by_polarisation": {"at 21° from c": 3.11, "along b": 3.2, "at 21° from a": 3.26}, "birefringence_at_long_wavelengths": 0.127, "birefringence_at_589_nm": 0.145, "abbe_number": null, "onset_of_direct_absorption_at_1_per_μm_eV": 2.35, "onset_above_band_gap_eV": 0.63, "onset_of_direct_absorption_at_10_per_μm_eV": 2.88, "direct_absorption_at_589_nm_per_μm": 0.4, "efficiency_of_an_ideal_solar_cell_0.5_μm_thick_by_direct_absorption_percent": 14.6}, "ground_state": {"method": "r²SCAN+rVV10", "program": "dft", "energy_above_hull_meV_per_atom": 45, "magnetic_order": "none"}, "notes_on_the_results": {"notes": ["Every transition is moved up by 0.52 eV, which makes the least direct gap 1.72 eV, as in HSE06. That is also its band gap.", "The transition across r²SCAN+rVV10's least direct gap, at the zone-boundary point k = (1, 0, 0), is weak: its Kane energy 2|p|²/m is 0.10 eV, as a mean over polarisations. The first transition at that point whose mean Kane energy is 1 eV or more lies 0.76 eV higher.", "Direct absorption that is under 1 per μm, but can still matter in a thick piece, begins at the least direct gap of 1.72 eV.", "Some polarisation reaches 1 per μm at 2.21 eV, and at 2.50 eV all of them do, a spread of 0.30 eV. The first polarisation lies at 19° from c and the last nearly perpendicular to the bc plane, 80° apart.", "Up to 9 eV, the mean ε₂, smoothed by 0.1 eV, has peaks of 13 at 4.3 eV and 8.7 at 6.2 eV.", "Light of 589 nm lies above the direct gap, so the index there is the real part of a complex one, which we haven't tested and which can change fast with the wavelength. The mean index rises by 0.3812 from 656 to 486 nm, for an Abbe number of 5.8, which doesn't count, since the crystal absorbs at or near those wavelengths.", "Sunlight (AM1.5G) offers 21.8 mA/cm² above the band gap of 1.72 eV, of which a film 500 nm thick on a mirror, with no reflection at its front, absorbs 11.3. With only the radiative loss of a perfect absorber with that gap, a film's efficiency would be 14.6%.", "Spin–orbit coupling, which is left out, narrows the least direct gap by 0.07 eV, and may move the onsets by as much.", "The remaining notes are on the crystal's structure and ground state.", "Learned potentials relaxed some other structures of this formula and put them higher, and DFT didn't calculate them, so one may still be lower."]}, "run_times": {"this_property": ["HSE06 single point with band energies (16 atoms, 48 k-points, bands at 1 k-point): 43 s on 32 vCPUs (Intel Xeon).", "r²SCAN+rVV10 single point with independent-particle optics (16 atoms, 48 k-points, 24-point k-mesh for the optics, 165 bands, k·p interpolation between the k-points): 2.3 min on 4 vCPUs (Intel Xeon).", "r²SCAN+rVV10 single point with independent-particle optics (16 atoms, 48 k-points, 1 k-point for the optics, 25 empty bands): 77 s on 4 vCPUs (Intel Xeon).", "Together these used 37 vCPU-minutes."]}}